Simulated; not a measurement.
{"formula": "SrYMgIn", "space_group": "P4mm", "property": "magnetic ground state among collinear orders", "method": {"name": "r²SCAN", "program": "dft", "known_error": "On metals with no moment on V to Ni or in an f shell in our tests, it told rightly whether a magnet has a net moment or is an antiferromagnet in 4 of 7, gave moments to 7 of 18 that have no magnetic order, and made weak magnets' moments several times too large. Its competing phases and elements may have used any of our builds. Put on one zero, their energies agreed within 0.13 meV per atom in nine of ten, but about one magnetic run in fifty ended in another state."}, "notes": ["The moments are spins alone, and a site's is that within a sphere whose radius is about 0.4 of its atom's shortest bond.", "This is the lowest state found from six collinear starts."], "caution": "Some of these results are doubtful; see the notes after them.", "structure": {"cell": {"a": 3.939, "c": 7.895}, "sites": [["Sr", "1a", 0, 0, 0], ["Y", "1a", 0, 0, 0.4885], ["Mg", "1b", 0.5, 0.5, 0.7093], ["In", "1b", 0.5, 0.5, 0.2755]], "relaxed_in": "r²SCAN", "starting_structure": "a calculated one from the Alexandria database"}, "values": {"magnetic_order": "ferromagnetic", "kind_of_order_is_decided_in_this_method": false, "net_moment_μB_per_formula_unit": 0.14, "magnetisation_T": 0.013, "site_moments_μB": {"Y": 0.07}, "spin_polarisation_at_fermi_level_percent": -7}, "ground_state": {"method": "r²SCAN", "program": "dft", "energy_above_hull_meV_per_atom": 58}, "notes_on_the_results": {"notes": ["Its moments are too faint for the states to be ranked, so the kind of order isn't decided.", "The polarisation is averaged over about 0.1 eV, and is negative since it favours the minority spin.", "DFT often gives a metal weak moments that the real one lacks, so this one's may not be real."]}}